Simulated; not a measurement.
{"material": "amorphous SiO₂/largely crystalline HfO₂ with an oxide layer of 50% Be and 50% Nb, at 10.9×10¹⁴ cations/cm²", "family": "thinner and thicker dipole layers between amorphous silica and largely crystalline hafnia", "design": {"dopant": "Nb", "codopant": "Be", "share": 50, "cations": 12}, "added_cations_1e14_per_cm2": {"Be": 5.44, "Nb": 5.44}, "method": "Learned potentials made this structure. NEP89 quenched the two films, and PET-MAD relaxed them, and then, with every mass set to 25 u, melted the middle of the stack at 5000 K, held it at 3200 K for 4.5 ps, cooled it to 1400 K in 9 ps and then to 100 K, and relaxed it. r²SCAN at 500 eV (PAW, Γ point, dipole correction) then relaxed it for up to 12 steps, towards 0.12 eV/Å. Atoms tagged 0 stayed where the potentials put them, and those tagged 2 moved as one body. The undoped stacks' and crystalline oxides' values were calculated beforehand in the DFT code, with the same PAW files. A threshold shift is the vacuum step of a blank, which is the same stack with a layer of HfO₂, less this stack's. The blank's layer has as many cations as this one. What HSE06 adds to the blank is taken from a blank with eight. No cell was tested for whether bonds still join the silica to the hafnia.", "check_against_measurements": "At this dose the method failed its check. With La, Al and Y, mean shifts from the blank were 0.37 V off, where predicting no shift gives 0.29, though the three came out in the measured order. From the stack with no layer, which wasn't the check's zero, they were 0.20 V off. The measured values were interpolated or scaled from other doses, and the other elements and quantities are unchecked at this one. No measured shift was compared for Be. No measured shift was compared for Nb.", "limits": "There is no silicon channel, gate metal or fixed charge, and the layer was put at the interface by hand. The potentials have no explicit long-range electrostatics. PET-MAD's energies favour large dipoles more than r²SCAN's do, so it probably exaggerates differences between layers. The slab's free faces can set its gap. The melt's height is fixed by an assumed volume for each oxide, which the added thickness mostly repeats.", "note": "This is one small glass. Its step scatters from glass to glass by 0.6 to 1.2 V, depending on the layer, so only the mean of many is a prediction. A state's shares are as the DFT code divides it among the atoms, and another division would give other shares.", "zero_of_the_shifts": "The blank only adds HfO₂ to HfO₂, which should shift nothing, yet its vacuum step lies 0.41 ± 0.05 V from that of the stack with no layer, for an unknown cause. So the zero of these shifts is unsure by about that much, and those from the blank were mostly more negative than the measured ones. This layer's mean shift is negative from the blank and positive from the stack with no layer, so the calculation doesn't show which way it moves a threshold.", "threshold_shift_of_all_cells_V": {"mean": -0.128, "standard_error": 0.07, "cells": 126, "mean_from_the_stack_with_no_layer": 0.292}, "r2SCAN": {"vacuum_step_hafnia_less_silica_eV": -1.684, "slab_gap_eV": 3.268, "highest_filled_state_shares": {"O": 0.95, "Si": 0.0, "Hf": 0.05, "Be": 0.0, "Nb": 0.0}, "lowest_empty_state_shares": {"O": 0.31, "Si": 0.0, "Hf": 0.01, "Be": 0.01, "Nb": 0.67}, "threshold_shift_V": -0.566, "largest_force_left_eV_per_angstrom": 0.108, "dopants": {"Be": {"effective_coordination_number": 3.22, "oxygen_bond_angstrom": 1.577, "share_of_its_oxygens_on_Si": 0.5, "share_of_its_oxygens_on_Hf": 0.19}, "Nb": {"effective_coordination_number": 4.59, "oxygen_bond_angstrom": 1.914, "share_of_its_oxygens_on_Si": 0.25, "share_of_its_oxygens_on_Hf": 0.38}}, "Si_O_Si_bridges": 42, "oxygens_on_one_Si": 12, "O_O_bonds": 0}, "structure_from_the_learned_potentials": {"cell_angstrom": [10.5, 10.5, 30.0], "elements": "O O O O O Si Si Si Si O Si Si O O O O O O O O Si Si O O Si Si O O O O Si O O Si Si O O Si O O Si Si Si Si O Si O O O O O O Si Si O O O Si O O O O O Si O O O O O Si O O Hf O Hf Hf Hf Hf O O O O O O O O O O O Hf O O O O O O O O O O O O O O Hf Hf Hf O O O O O Hf Hf Hf O O O O O Hf Hf Hf Hf Hf Hf O Hf O Hf Hf O O O O O Hf Hf O O Hf O O O Be Be Be O O O O O O O Nb O Nb Nb O O O Be Nb Be O O O O O O O Nb O O O Be Nb", "tags": "011010011110010011100101011000111100001111111011100001110000000000111001221111211121211221222121121212211212212121211212122122221122111121222112111111111111111111111111111111111", "positions_angstrom": [[1.5, 6.109, 8.736], [6.171, 10.102, 13.163], [10.167, 9.424, 11.917], [9.453, 1.032, 5.409], [10.383, 4.964, 14.913], [4.208, 8.184, 6.414], [9.647, 2.476, 6.204], [9.75, 5.175, 13.377], [0.061, 7.84, 11.904], [4.196, 0.828, 11.721], [7.965, 5.052, 9.515], [3.072, 6.487, 8.603], [7.533, 4.379, 8.106], [6.518, 2.789, 12.748], [8.498, 3.562, 5.791], [2.8, 2.696, 7.728], [2.346, 1.547, 10.049], [8.341, 0.613, 12.266], [5.302, 4.902, 11.617], [9.347, 2.106, 7.767], [7.524, 4.675, 6.519], [6.222, 3.609, 11.384], [7.769, 8.031, 7.848], [9.343, 0.488, 9.876], [6.704, 9.218, 7.878], [0.017, 6.575, 9.03], [7.067, 4.984, 15.585], [3.265, 4.152, 5.644], [8.193, 6.123, 6.135], [9.105, 8.671, 5.608], [9.704, 0.381, 11.432], [7.777, 10.099, 16.922], [6.448, 0.386, 10.584], [6.523, 7.793, 10.461], [9.963, 10.041, 5.921], [0.976, 9.902, 5.401], [5.645, 8.907, 6.693], [2.952, 1.328, 8.593], [5.356, 7.48, 11.555], [0.356, 2.423, 14.307], [4.357, 6.192, 11.506], [3.464, 6.615, 14.254], [7.117, 10.17, 11.852], [0.837, 2.791, 12.72], [9.695, 6.679, 12.736], [2.338, 2.895, 6.172], [7.573, 8.698, 11.332], [3.566, 6.426, 10.134], [7.182, 6.425, 9.913], [3.351, 7.867, 7.768], [0.69, 3.065, 6.04], [9.98, 10.101, 7.543], [4.397, 5.188, 6.282], [5.078, 1.143, 10.318], [5.943, 8.733, 9.265], [0.233, 4.256, 12.433], [5.934, 4.643, 6.079], [2.359, 10.478, 6.016], [3.961, 5.355, 7.851], [3.424, 9.337, 5.594], [2.252, 0.192, 7.648], [2.692, 1.472, 5.422], [4.458, 0.77, 8.857], [8.807, 7.499, 6.741], [10.143, 7.243, 7.604], [4.354, 6.725, 5.667], [0.013, 7.53, 10.321], [9.546, 5.334, 9.39], [5.344, 2.727, 10.339], [9.003, 0.622, 8.324], [7.481, 0.161, 7.895], [0.162, 1.568, 11.898], [3.932, 5.11, 24.17], [5.082, 3.359, 24.595], [8.164, 8.67, 20.438], [5.742, 3.45, 19.084], [0.289, 7.2, 19.002], [0.208, 10.469, 19.13], [10.332, 3.369, 24.599], [1.459, 10.389, 20.884], [3.975, 6.884, 20.759], [1.61, 1.495, 18.793], [2.64, 3.367, 24.546], [9.297, 6.723, 20.273], [5.402, 5.111, 22.781], [9.304, 1.38, 18.552], [6.75, 8.623, 19.063], [5.401, 8.612, 22.778], [10.328, 10.368, 24.594], [5.464, 10.282, 19.265], [7.886, 10.366, 24.544], [7.928, 8.616, 22.587], [5.403, 1.614, 22.776], [5.168, 3.211, 14.845], [2.637, 10.364, 24.541], [6.795, 10.331, 20.944], [9.361, 10.444, 20.701], [2.681, 1.619, 22.586], [1.438, 6.879, 20.805], [2.679, 8.618, 22.582], [5.621, 8.811, 15.499], [5.079, 10.363, 24.591], [5.076, 6.861, 24.593], [6.98, 5.152, 18.993], [5.515, 6.872, 19.363], [1.267, 10.369, 23.068], [2.725, 1.584, 20.456], [7.93, 5.115, 22.589], [10.328, 6.865, 24.595], [2.491, 5.944, 15.383], [7.885, 6.869, 24.544], [3.294, 8.269, 14.384], [6.52, 3.363, 23.069], [8.296, 1.676, 20.494], [1.27, 3.369, 23.07], [4.311, 8.564, 18.952], [4.221, 0.379, 14.578], [7.932, 1.618, 22.588], [3.989, 10.366, 20.655], [7.889, 3.366, 24.546], [2.717, 5.256, 20.397], [3.93, 8.612, 24.167], [9.18, 8.616, 24.172], [8.19, 5.044, 20.553], [6.516, 6.862, 23.07], [9.183, 5.115, 24.173], [2.636, 6.868, 24.537], [3.935, 1.612, 24.17], [1.755, 5.567, 18.474], [7.786, 1.602, 17.198], [6.518, 10.364, 23.069], [0.151, 8.618, 22.782], [1.941, 3.442, 20.895], [9.285, 3.421, 20.431], [6.81, 6.888, 20.975], [6.722, 3.36, 20.933], [9.184, 1.618, 24.173], [2.907, 8.65, 20.428], [0.153, 1.621, 22.782], [2.681, 5.113, 22.584], [1.265, 6.867, 23.066], [1.551, 8.767, 18.878], [4.358, 2.107, 19.535], [0.151, 5.117, 22.78], [2.848, 1.694, 11.465], [4.84, 0.454, 13.133], [1.555, 2.022, 17.293], [1.563, 10.152, 14.063], [7.891, 7.86, 15.203], [4.367, 4.921, 19.286], [6.858, 1.283, 15.226], [6.87, 1.535, 19.059], [3.313, 6.1, 12.742], [0.711, 3.48, 16.77], [4.643, 1.745, 16.025], [2.978, 2.2, 16.561], [7.318, 9.692, 15.214], [6.405, 6.711, 15.716], [2.394, 2.622, 12.558], [8.325, 4.417, 13.476], [9.19, 10.152, 14.62], [2.055, 8.798, 13.576], [1.155, 5.322, 16.618], [4.312, 9.337, 14.938], [10.38, 6.544, 17.09], [0.628, 0.66, 16.674], [6.112, 2.904, 17.152], [9.53, 8.783, 18.828], [7.63, 3.987, 10.674], [1.478, 7.856, 12.619], [5.633, 6.708, 17.326], [7.068, 3.311, 14.565], [5.016, 6.324, 14.538], [5.097, 0.451, 17.336], [8.725, 2.825, 15.795], [10.16, 3.434, 15.48], [0.257, 0.551, 14.895]]}, "structure_after_r2SCAN": {"cell_angstrom": [10.5, 10.5, 30.0], "elements": "O O O O O Si Si Si Si O Si Si O O O O O O O O Si Si O O Si Si O O O O Si O O Si Si O O Si O O Si Si Si Si O Si O O O O O O Si Si O O O Si O O O O O Si O O O O O Si O O Hf O Hf Hf Hf Hf O O O O O O O O O O O Hf O O O O O O O O O O O O O O Hf Hf Hf O O O O O Hf Hf Hf O O O O O Hf Hf Hf Hf Hf Hf O Hf O Hf Hf O O O O O Hf Hf O O Hf O O O Be Be Be O O O O O O O Nb O Nb Nb O O O Be Nb Be O O O O O O O Nb O O O Be Nb", "tags": "011010011110010011100101011000111100001111111011100001110000000000111001221111211121211221222121121212211212212121211212122122221122111121222112111111111111111111111111111111111", "positions_angstrom": [[1.5, 6.109, 8.736], [6.17, 10.326, 13.157], [10.221, 9.632, 11.873], [9.453, 1.032, 5.409], [10.376, 5.339, 14.844], [4.208, 8.184, 6.414], [9.647, 2.476, 6.204], [9.763, 5.469, 13.302], [0.131, 8.062, 11.838], [4.2, 1.008, 11.707], [7.952, 5.115, 9.502], [3.072, 6.487, 8.603], [7.533, 4.379, 8.106], [6.517, 2.961, 12.753], [8.498, 3.562, 5.791], [2.8, 2.696, 7.728], [2.318, 1.556, 10.037], [8.329, 0.735, 12.24], [5.251, 4.984, 11.615], [9.347, 2.106, 7.767], [7.524, 4.675, 6.519], [6.197, 3.714, 11.358], [7.769, 8.031, 7.848], [9.345, 0.595, 9.873], [6.704, 9.218, 7.878], [0.037, 6.636, 9.042], [7.118, 5.426, 15.478], [3.265, 4.152, 5.644], [8.193, 6.123, 6.135], [9.105, 8.671, 5.608], [9.707, 0.575, 11.427], [7.754, 10.565, 16.899], [6.44, 0.46, 10.562], [6.529, 7.859, 10.48], [9.963, 10.041, 5.921], [0.976, 9.902, 5.401], [5.645, 8.907, 6.693], [2.952, 1.328, 8.593], [5.357, 7.562, 11.564], [0.407, 2.782, 14.282], [4.338, 6.296, 11.514], [3.477, 6.98, 14.203], [7.119, 10.277, 11.839], [0.832, 3.06, 12.659], [9.718, 6.963, 12.674], [2.338, 2.895, 6.172], [7.559, 8.786, 11.36], [3.563, 6.484, 10.133], [7.159, 6.483, 9.916], [3.351, 7.867, 7.768], [0.69, 3.065, 6.04], [9.98, 10.101, 7.543], [4.397, 5.188, 6.282], [5.082, 1.232, 10.291], [5.951, 8.775, 9.272], [0.242, 4.532, 12.371], [5.934, 4.643, 6.079], [2.359, 10.478, 6.016], [3.961, 5.355, 7.851], [3.424, 9.337, 5.594], [2.252, 0.192, 7.648], [2.692, 1.472, 5.422], [4.458, 0.77, 8.857], [8.807, 7.499, 6.741], [10.143, 7.243, 7.604], [4.354, 6.725, 5.667], [0.087, 7.681, 10.268], [9.529, 5.434, 9.435], [5.363, 2.815, 10.286], [9.003, 0.622, 8.324], [7.481, 0.161, 7.895], [0.089, 1.814, 11.922], [3.961, 5.757, 24.09], [5.111, 4.006, 24.515], [8.192, 9.274, 20.359], [5.768, 4.058, 18.965], [0.3, 7.795, 18.892], [0.227, 11.064, 19.044], [10.361, 4.016, 24.519], [1.477, 11.01, 20.802], [3.981, 7.518, 20.69], [1.608, 2.104, 18.729], [2.669, 4.014, 24.466], [9.318, 7.32, 20.172], [5.432, 5.758, 22.701], [9.279, 1.941, 18.46], [6.765, 9.229, 19.007], [5.431, 9.259, 22.698], [10.358, 11.015, 24.514], [5.48, 10.892, 19.22], [7.916, 11.013, 24.464], [7.958, 9.263, 22.507], [5.432, 2.261, 22.696], [5.149, 3.66, 14.74], [2.666, 11.011, 24.461], [6.821, 10.96, 20.869], [9.38, 11.054, 20.625], [2.71, 2.266, 22.506], [1.451, 7.511, 20.701], [2.709, 9.265, 22.502], [5.611, 9.232, 15.53], [5.108, 11.01, 24.511], [5.106, 7.508, 24.513], [7.014, 5.744, 18.901], [5.518, 7.482, 19.301], [1.297, 11.016, 22.988], [2.734, 2.224, 20.374], [7.96, 5.762, 22.509], [10.357, 7.512, 24.515], [2.48, 6.392, 15.364], [7.914, 7.516, 24.464], [3.355, 8.641, 14.266], [6.55, 4.01, 22.989], [8.315, 2.289, 20.416], [1.3, 4.016, 22.99], [4.327, 9.178, 18.882], [4.239, 0.764, 14.529], [7.961, 2.265, 22.508], [3.995, 11.003, 20.571], [7.918, 4.013, 24.466], [2.732, 5.88, 20.317], [3.959, 9.259, 24.087], [9.209, 9.263, 24.092], [8.202, 5.649, 20.469], [6.546, 7.51, 22.99], [9.212, 5.762, 24.093], [2.665, 7.515, 24.457], [3.964, 2.259, 24.09], [1.749, 6.104, 18.391], [7.738, 2.071, 17.14], [6.548, 11.011, 22.989], [0.181, 9.265, 22.702], [1.953, 4.077, 20.828], [9.299, 4.031, 20.342], [6.833, 7.5, 20.896], [6.73, 3.993, 20.845], [9.213, 2.265, 24.093], [2.909, 9.278, 20.34], [0.182, 2.268, 22.702], [2.71, 5.76, 22.504], [1.295, 7.514, 22.986], [1.565, 9.364, 18.777], [4.344, 2.755, 19.423], [0.18, 5.764, 22.7], [2.836, 1.837, 11.422], [4.891, 0.753, 13.102], [1.56, 2.525, 17.215], [1.536, 10.433, 14.051], [7.888, 8.304, 15.137], [4.4, 5.533, 19.255], [6.83, 1.708, 15.162], [6.866, 2.154, 19.007], [3.308, 6.286, 12.764], [0.699, 3.938, 16.737], [4.638, 2.214, 15.908], [2.966, 2.634, 16.45], [7.294, 10.123, 15.2], [6.421, 7.136, 15.668], [2.377, 2.848, 12.439], [8.322, 4.728, 13.365], [9.194, 10.623, 14.65], [2.077, 9.12, 13.498], [1.116, 5.796, 16.565], [4.322, 9.719, 14.883], [10.375, 7.071, 16.993], [0.657, 1.081, 16.686], [6.126, 3.438, 17.025], [9.548, 9.377, 18.751], [7.616, 4.066, 10.668], [1.539, 8.11, 12.574], [5.646, 7.184, 17.277], [7.083, 3.711, 14.509], [5.024, 6.71, 14.52], [5.18, 1.019, 17.28], [8.731, 3.233, 15.714], [10.181, 3.835, 15.44], [0.3, 0.926, 14.898]]}, "run_times": ["melt and quench of 2 cells with the learned potential PET-MAD, 64 runs (177 atoms): 2,100 to 5,420 s each on 4 vCPUs (AMD EPYC, Intel Xeon).", "r²SCAN relaxation, 127 runs (177 atoms): 115 to 738 s each on 16 vCPUs (AMD EPYC, Intel Xeon).", "HSE06 single point, 4 runs (177 atoms): 435 to 541 s each on 16 vCPUs (AMD EPYC)."]}